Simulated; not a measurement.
{"formula": "Sr2BiNiO6", "space_group": "I4/m", "property": "relaxed structure and formation energy", "method": {"name": "r²SCAN+U (U = 2.4 eV on Ni)", "program": "dft", "known_error": "On oxides and halides with a U in our tests, it missed measured formation enthalpies by 0.03 eV per atom and volumes by 1% on average. Its competing phases and elements may have used any of our builds. Put on one zero, their energies agreed within 0.13 meV per atom in nine of ten, but about one magnetic run in fifty ended in another state."}, "notes": ["A learned potential took the relaxation's first steps, and DFT finished it. No distortion of lower symmetry was looked for, except any that an order of spins or orbitals brings, so the crystal may be unstable against one.", "The values with spin–orbit coupling rest on a further run, with no atom moved and the spins started along c. All the others leave it out. In our tests on four compounds of Pb, formation energies lay 0.12 eV per atom below measured enthalpies on average without the coupling, and 0.03 below with it.", "The hull is built from a list of measured and predicted phases of these elements, in the same method. Most of those were relaxed by a learned potential and then loosely by DFT, which in a few left the potential's cell as it was.", "The energies of the metals with a U, and of O₂, F₂ and Cl₂, each have a shift that is fitted to measured formation enthalpies.", "A label such as O1 counts that element's sites, in the structure's order.", "The formation energy is relative to fcc Sr (ferromagnetic in r²SCAN, unlike the real metal; the moments lower that metal by about 8 meV per Sr atom), rhombohedral Bi, Ni's fitted energy and O₂'s fitted energy.", "In our tests on oxides, the gap in r²SCAN with a U missed measured ones by 0.5 eV on average, and was about as often too wide as too narrow.", "r²SCAN+U can choose the wrong magnetic order, or give one to a crystal that really has none."], "caution": "Some of these results are doubtful; see the notes after them.", "values": {"formation_energy_eV_per_atom": -1.936, "energy_above_hull_meV_per_atom": 57, "band_gap_eV": 0.16, "gap_is_direct": false, "least_direct_gap_eV": 0.82, "density_g_per_cm3": 6.94, "volume_Å3_per_atom": 12.89, "magnetic_order": "ferromagnetic", "kind_of_order_is_decided_in_this_method": true, "net_moment_μB_per_formula_unit": 1.0, "formation_energy_with_spin_orbit_eV_per_atom": -1.891, "band_gap_with_spin_orbit_eV": 0.16, "dimensions_of_bonding": 3, "is_polar": false, "nearest_neighbours_Å": {"Ni–O": 1.9, "Bi–O": 2.07, "Sr–O": 2.59}, "neighbours": {"Sr": "12 O (4 at 2.59, 4 at 2.76 and 4 at 3.21 Å) [distorted SrO₁₂ cuboctahedron]", "Bi": "6 O (2 at 2.07 and 4 at 2.11 Å) [BiO₆ octahedron]", "Ni": "6 O (4 at 1.90 and 2 at 2.16 Å) [NiO₆ octahedron, uneven bonds]", "O1": "1 Bi at 2.07 Å, 1 Ni at 2.16 Å (Bi–O–Ni 180°) and 4 Sr at 2.76 Å", "O2": "1 Ni at 1.90 Å, 1 Bi at 2.11 Å (Ni–O–Bi 154°) and 4 Sr (2 at 2.59 and 2 at 3.21 Å)"}, "shortest_distances_of_other_pairs_Å": {"Sr–Bi": 3.48, "Sr–Ni": 3.48, "Sr–Sr": 3.91, "Bi–Ni": 3.91}, "lowest_mixture_of_other_formulas": [{"formula": "Sr4Bi2O9", "space_group": "P2_1/c", "share_of_atoms": 0.375, "formation_energy_eV_per_atom": -2.295, "structure_is_by_analogy": true}, {"formula": "Sr2Bi2O7", "space_group": "Imma", "share_of_atoms": 0.275, "formation_energy_eV_per_atom": -1.969, "structure_is_by_analogy": true}, {"formula": "SrNiO3", "space_group": "Pnma", "share_of_atoms": 0.25, "formation_energy_eV_per_atom": -1.87, "structure_is_from": "our own calculations"}, {"formula": "NiO", "space_group": "Fm-3m", "share_of_atoms": 0.1, "formation_energy_eV_per_atom": -1.234, "structure_is_from": "the Materials Project"}], "energy_above_that_mixture_meV_per_atom": 57}, "structure": {"cell": {"a": 5.524, "c": 8.447}, "sites": [["Sr", "4d", 0, 0.5, 0.25], ["Bi", "2a", 0, 0, 0], ["Ni", "2b", 0, 0, 0.5], ["O", "4e", 0, 0, 0.2448], ["O", "8h", 0.2052, 0.322, 0]], "relaxed_in": "r²SCAN+U (U = 2.4 eV on Ni)", "before_relaxation": {"source": "a calculated one from the Alexandria database", "space_group": "I4/m", "cell": {"a": 5.583, "c": 8.655}, "sites": [["Sr", "4d", 0, 0.5, 0.25], ["Bi", "2a", 0, 0, 0], ["Ni", "2b", 0, 0, 0.5], ["O", "4e", 0, 0, 0.244], ["O", "8h", 0.1988, 0.3306, 0]]}}, "notes_on_the_results": {"notes": ["Through its 12 O, Sr shares faces with 6 Sr, 4 Bi and 4 Ni, and corners with 12 Sr. Through its 6 O, Bi shares faces with 8 Sr, and corners with 6 Ni. Through its 6 O, Ni shares faces with 8 Sr, and corners with 6 Bi.", "Another structure of this formula, one from the Materials Project in space group Fm-3m, lies 31 meV per atom above the crystal.", "The gap depends on the magnetic order: on the k-points of the final runs in r²SCAN+U, an order with opposed spins at +1.9 meV per Ni has a gap about 0.5 eV wider than the given order's.", "Occupations of the d shells' natural orbitals, out of 1 for each spin, with U = 2.4 eV on Ni: Ni, majority 1.00 × 2, 0.99, 0.97, 0.66 and minority 1.00 × 2, 0.99, 0.33, 0.19.", "The electrons with a U may settle in several states, and this is the lowest that a search found in this cell.", "The band gap is indirect, from Γ to the zone-boundary point k = (0.5, 0.5, 0.5). Both edges of the gap belong to the majority spin. The least direct gap within one spin lies at a point near k = (0.02, 0.44, 0). Here k is in the reciprocal axes of the conventional cell.", "Spin–orbit coupling changes the gap by at most a third, and on average narrows the direct gaps by under a third of the least one, so the bands are taken not to be inverted by it."]}, "run_times": {"relaxation_and_ground_state": ["The learned potential PET-OMat, first guess at the structure, which DFT may not use (10 atoms): 9 s on 4 vCPUs (Intel Xeon).", "r²SCAN+U single point, 11 runs: from 7 s (10 atoms, 144 k-points, light settings) to 21 s (10 atoms, 4×4×4 k-mesh, spin-polarised) on 4 vCPUs (AMD EPYC), summing to 2.5 min.", "r²SCAN+U single point, 6 runs (spin-polarised): from 9 s (20 atoms, 72 k-points, light settings) to 34 s (20 atoms, 216 k-points) on 16 vCPUs (AMD EPYC), summing to 96 s.", "r²SCAN+U search for the lowest filling of the orbitals, 3 runs (10 atoms, spin-polarised, light settings): from 8 s (3×3×3 k-mesh) to 18 s (16 k-points) on 4 vCPUs (AMD EPYC), summing to 43 s.", "r²SCAN+U relaxation (10 atoms, 128 k-points, spin-polarised, 7 steps): 12 s on 16 vCPUs (AMD EPYC).", "r²SCAN+U single point with band energies, 3 runs (10 atoms, 432 k-points, spin-polarised): from 10 s (bands at 32 k-points) to 19 s (bands at 151 k-points) on 16 vCPUs (AMD EPYC), summing to 40 s.", "r²SCAN+U single point with band energies (10 atoms, 5×5×5 k-mesh, bands at 18 k-points, spin-polarised): 15 s on 4 vCPUs (AMD EPYC).", "r²SCAN+U+SOC single point with band energies, 2 runs (10 atoms, 5×5×5 k-mesh): 11 s (with a search for the band edges over many further k-points) and 12 s (bands at 18 k-points) on 16 vCPUs (AMD EPYC).", "Together these used 60 vCPU-minutes."]}}